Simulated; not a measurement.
{"formula": "Y10Sn4C3", "space_group": "I4/mmm", "property": "electric field gradients and quadrupole couplings", "method": {"name": "r²SCAN", "program": "dft", "known_error": "In our tests on 74 crystals, 83 quadrupole couplings of various elements lay typically 10% from the measured ones, and within 25% four times in five, though small ones can be far off."}, "notes": ["The gradients are for atoms at rest. Vzz is the tensor's principal value of largest size. A site's number counts its element's sites in the structure's order.", "Spin–orbit coupling is left out, which can move the gradients at and beside Sn. In our tests it moved some heavy elements' by next to nothing, and Bi's in Bi₂Se₃ by over half."], "values": {"sites": {"Y1": {"Vzz_1e21_V_per_m2": -24.9, "asymmetry": 0.01}, "Y2": {"Vzz_1e21_V_per_m2": -22.5, "asymmetry": 0.0}, "Y3": {"Vzz_1e21_V_per_m2": -12.9, "asymmetry": 0.0}, "Y4": {"Vzz_1e21_V_per_m2": -23.3, "asymmetry": 0.02}, "Sn1": {"Vzz_1e21_V_per_m2": -6.94, "asymmetry": 0.0}, "Sn2": {"Vzz_1e21_V_per_m2": -0.8, "asymmetry": 0.0}, "C1": {"Vzz_1e21_V_per_m2": 0.09, "asymmetry": 0.0, "Vzz_axis": "along c (towards a neighbouring Y)"}, "C2": {"Vzz_1e21_V_per_m2": 0.43, "asymmetry": 0.0, "Vzz_axis": "along c (towards a neighbouring Y)"}}}, "structure": {"cell": {"a": 4.858, "c": 35.298}, "sites": [["Y", "4c", 0, 0.5, 0], ["Y", "4e", 0, 0, 0.0694], ["Y", "4e", 0, 0, 0.2102], ["Y", "8g", 0, 0.5, 0.1385], ["Sn", "4e", 0, 0, 0.2999], ["Sn", "4e", 0, 0, 0.4313], ["C", "2a", 0, 0, 0], ["C", "4e", 0, 0, 0.1398]], "relaxed_in": "r²SCAN", "starting_structure": "a calculated one from the Alexandria database"}, "ground_state": {"method": "r²SCAN", "program": "dft", "energy_above_hull_meV_per_atom": 0, "magnetic_order": "none"}, "notes_on_the_results": {"notes": ["By Löwdin's projections, C1's p orbital along the axis of Vzz holds 1.17 electrons, and the two across it 1.17 each on average; C2's p orbital along the axis of Vzz holds 1.15 electrons, and the two across it 1.17 each on average. These counts move charge from anions to cations, so they compare only between sites with like neighbours, and to about 0.03 electron. In our tests an imbalance of under 0.2 electron followed the gradient poorly.", "At Y1, Y2, Y3, Y4, Sn1 and Sn2, a coarser mesh of k-points may change the gradient by up to a quarter, or by 0.04 × 10²¹ V/m² where it is small."]}, "run_times": {"this_property": ["r²SCAN single point with electric field gradients (17 atoms, 484 k-points): 19 s on 16 vCPUs (AMD EPYC).", "r²SCAN single point with electric field gradients (17 atoms, 200 k-points): 27 s on 4 vCPUs (AMD EPYC).", "r²SCAN single point (17 atoms, 200 k-points): 37 s on 4 vCPUs (AMD EPYC).", "Together these used 9.3 vCPU-minutes."]}}